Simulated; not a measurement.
{"formula": "PrSbTe", "space_group": "P4/nmm", "property": "Seebeck coefficient against doping and temperature", "of": {"carriers": "electrons"}, "method": {"name": "Boltzmann equation at a constant relaxation time, on r²SCAN's bands with spin–orbit coupling and without rVV10", "program": "VASP 6.6.1 and BoltzTraP2 26.3.1", "known_error": "In our tests on six undoped semimetals at 300 K, it had the wrong sign in four, and missed the measured coefficients by 9 to 177 μV/K. In later tests with our DFT code on ScAs and WSi₂, whose bands overlap by over 1 eV, it had the right signs, and missed their small coefficients by up to 7 μV/K. Our only test on a doped crystal whose bands overlap by over 0.1 eV in r²SCAN was Cu₃SbSe₄, which is really a semiconductor, and there it missed measured coefficients by up to 340 μV/K."}, "notes": ["The bands are VASP's, with its own PAW files, since our DFT code can't give spin–orbit coupling with the PAW files that we made to hold 4f in the core. So their gap without the coupling can differ from the ground state's.", "BoltzTraP2 interpolated the bands from 641 k-points that symmetry leaves distinct, and misses further points near the edges by about 17 meV.", "Each mass is that of one parabolic band with as many electrons and the same conductivity or Seebeck coefficient. Those are of the electrons alone, and count the undoped crystal's own among them.", "While one sign of carrier conducts, the coefficient depends on how the relaxation time changes with energy, and not on its length. The second set of values has scattering in proportion to the density of states, which in doped crystals missed measurements by more, nearly always falling short, and sometimes had the wrong sign. Among undoped semimetals it had the measured sign in CoSi, NbP, NbAs, TaAs and ScAs, but on r²SCAN's bands not in Fe₂VAl.", "Doping only moves the Fermi level in the static crystal's bands, which is crude at 10²¹ per cm³. Phonon drag and polarons are left out, and whether the crystal can be so doped or so heated isn't calculated.", "The remaining notes are on the crystal's structure and ground state.", "Pr is calculated as trivalent, with its 4f electrons held in the core, so their moment and levels are left out. Its PAW file is pslibrary's, regenerated with an added f projector that was set by agreement with VASP.", "The ground state's values with spin–orbit coupling are our DFT code's without it, plus the changes that VASP finds in r²SCAN, since our DFT code can't add it with our PAW files that hold 4f electrons in the core."], "caution": "Some of these results are doubtful; see the notes after them.", "values": {"seebeck_coefficient_microvolt_per_K": null}, "structure": {"origin_choice": 2, "cell": {"a": 4.341, "c": 9.627}, "sites": [["Pr", "2c", 0.25, 0.25, 0.2758], ["Sb", "2a", 0.75, 0.25, 0], ["Te", "2c", 0.25, 0.25, 0.6233]], "relaxed_in": "r²SCAN+rVV10", "starting_structure": "a calculated one from the Materials Project"}, "ground_state": {"method": "r²SCAN+rVV10", "program": "our DFT code", "energy_above_hull_meV_per_atom": 0, "magnetic_order_without_4f_moments": "none"}, "notes_on_the_results": {"notes": ["The interpolation misses further points near the edges by about 17 meV, which is more than our check allows. So the figures are only a guide, and aren't counted as this crystal's values.", "The undoped crystal's own electrons and holes change the coefficient by 10 μV/K or more up to 10²⁰ per cm³ at 300 K, up to 10²⁰ at 600 K and up to 10²¹ at 900 K, and the second set's often at heavier doping and lower temperature too. Those values hang on the overlap, and on giving electrons and holes the same relaxation time. r²SCAN can close a real gap.", "The bands have an overlap of 0.30 eV, against an overlap of 0.32 eV without spin–orbit coupling. A narrow gap or an overlap can change much with the method, and these results with it. The 4f electrons of Pr are held in the core. That leaves out their moments, which would scatter the carriers, and their levels, which may lie in the gap and trap them.", "Within 0.3 eV of their bottom, the conduction bands have minima at a point near k = (0.43, 0.02, 0.04) (4 valleys) and at a point near k = (0.31, 0.11, 0) (8 valleys, 0.18 eV higher). Here k is in the reciprocal axes of the conventional cell. Valleys with a barrier of under 15 meV between them count as one.", "If the real crystal has a gap, even HSE06 may leave it too narrow or closed, since the structure was relaxed without one, which can move the bonds that set it.", "The undoped values hang on the overlap, and the coefficient above all on the assumption that electrons and holes have the same relaxation time.", "The values without an axis are for grains of all orientations side by side. It can conduct under 5% as well along c as it does at best, so the coefficient there is of little use, and a few carriers of the other sign can set it.", "The highest power factor is sought among the dopings of 10¹⁷ to 10²¹ per cm³ that give the coefficient the carriers' own sign, and leave the Fermi level within 0.5 eV of the overlap. At 300, 600 and 900 K its coefficient is under 100 μV/K in size, so the carriers' own conduction of heat would leave a poor thermoelectric."]}, "run_times": {"this_property": ["VASP, r²SCAN single point, 3 runs (6 atoms): from 59 s (32 k-points, light settings) to 2.4 min (256 k-points) on 4 vCPUs (AMD EPYC), summing to 5.0 min.", "VASP, r²SCAN single point with band energies (6 atoms, 128 k-points, bands at 378 k-points): 19 min on 4 vCPUs (AMD EPYC).", "VASP, r²SCAN+SOC single point with band energies, 4 runs (6 atoms, 100 k-points): from 7.7 min (bands at 32 k-points) to 24 min (bands at 270 k-points) on 16 vCPUs, summing to 71 min.", "BoltzTraP2, band interpolation and Boltzmann transport (6 atoms, 12 bands, 641 irreducible k-points): 20 s on 4 vCPUs (AMD EPYC).", "BoltzTraP2, band interpolation and search for valleys (6 atoms, 12 bands, 641 irreducible k-points): 16 s on 4 vCPUs (AMD EPYC).", "Together these used 21 vCPU-hours."]}}